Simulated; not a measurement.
{"formula": "AcPd2Al3", "space_group": "P6/mmm", "property": "optical response and colour of a metal", "method": {"name": "r²SCAN", "program": "dft", "known_error": "In our tests on 21 metals, its reflectance near 633 nm missed the measured one by 4 percentage points in the median, but by 19 to 28 in copper, TiN and AuAl₂, and in an earlier test by 38 in VN."}, "notes": ["The spectrum is that of independent particles, without local fields or spin–orbit coupling. The free electrons' damping isn't calculated, but taken as 0.1 eV. The transitions between bands are smeared by 0.1 eV, and their lifetimes, which would smooth peaks and dips, are left out.", "A reflectance is a flat surface's at normal incidence, and the colour is that of its mirror reflection in daylight. They and ε are means over polarisations. The film is free-standing and has that mean ε, and the sunlight is AM1.5G. The sphere is far smaller than the wavelength, and a value for a range is a mean over photon energy. The dip is the lowest clear local minimum from 390 to 750 nm, and its place is only rough.", "The lowest plasmon is taken as the first energy at which ε₁ rises through zero with an ε₂ under 2, or under 5 if that zero is sharp. The strongest peak of energy loss can lie far higher. Over 8 eV ε₁ often grazes zero, so the plasmon can be many eV wide, and another zero could have counted. Its energy hasn't been tested against measurement."], "structure": {"cell": {"a": 5.601, "c": 4.286}, "sites": [["Ac", "1a", 0, 0, 0], ["Pd", "2c", "1/3", "2/3", 0], ["Al", "3g", 0.5, 0, 0.5]], "relaxed_in": "r²SCAN", "starting_structure": "a calculated one from the Alexandria database"}, "values": {"unscreened_plasma_energy_of_free_electrons_eV": 5.65, "least_unscreened_plasma_energy_over_polarisations_eV": 5.33, "polarisation_of_plasmon_and_onset": "none, as they are those of the mean ε", "lowest_plasmon_eV": 13.83, "interband_onset_eV": null, "reflectance_percent": {"450 nm": 49, "550 nm": 55, "633 nm": 59, "650 nm": 57}, "permittivity_at_633_nm": {"ε1": -4.1, "ε2": 22}, "dip_in_reflectance": {"wavelength_nm": 720, "reflectance_percent": 54}, "interband_ε2": {"0.5 eV": 29, "0.75 eV": 19, "1 eV": 16, "1.25 eV": 16, "1.5 eV": 16, "2 eV": 20, "3 eV": 9.8, "5 eV": 7.5}, "plasmonic_quality_−ε1/ε2_at_633_nm": 0.19, "colour_CIELAB": {"L*": 80, "a*": 1, "b*": 7, "C*": 7}, "sunlight_absorbed_by_an_opaque_piece_percent": 39, "daylight_through_a_10_nm_film_percent": 29, "width_of_hyperbolic_range_eV": 0.0, "absorption_of_a_small_sphere_in_water_um2_per_um3": {"400 to 700 nm": 21, "700 to 1350 nm": 7.1}, "mean_interband_ε2_from_800_to_2500_nm": 18}, "ground_state": {"method": "r²SCAN", "program": "dft", "energy_above_hull_meV_per_atom": 0, "magnetic_order": "none"}, "notes_on_the_results": {"notes": ["The free electrons' plasma energy is 5.65 eV (5.8 across c and 5.3 along c). The mean ε₁ first rises through zero at 1.77 eV, but with an ε₂ of 18 that is too damped to count as a plasmon. The lowest zero that is sharp, or has little loss, is the plasmon at 13.83 eV.", "Up to 8 eV, the mean ε₂ of the transitions between bands has a local peak of 22 at 1.9 eV. It is already over 1 at 0.3 eV, the lowest energy that is looked at, so no onset is given. A clear window, in which it stays under 1 just above the plasmon, is looked for only where the plasmon lies under 5 eV.", "At 633 nm, depending on the polarisation, it reflects 57% across c and 62% along c, a contrast of 5 points.", "The absorption of a small sphere of it in water has no strong, clear peak between 0.5 and 5 eV, but rises to 64 μm² per μm³ by 5 eV. The sphere's plasmon needs ε₁ near −3.5 and a small ε₂.", "From 2.82 eV to 3.42 eV, ε₁ is negative for one polarisation and positive for another, and that is the widest of several such stretches. But to count as hyperbolic it has to be larger in size than ε₂ in both, and no such range is 0.05 eV wide. Within that stretch it comes nearest at 3.20 eV, where ε is −2.7 + 8.4i across c and 2.7 + 12i along c."]}, "run_times": {"this_property": ["r²SCAN single point with independent-particle optics (6 atoms, 640 k-points, 57 empty bands, k·p interpolation between the k-points): 13 min on 4 vCPUs (Intel Xeon)."]}}